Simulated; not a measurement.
{"subject": "Segregation of H as an interstitial to the coincidence interface of C54 TiSi2(001) with Ti-terminated TiN(111)", "series": ["Guests as interstitials at the coincidence interface of C54 TiSi2(001) with Ti-terminated TiN(111), in which the guest changes", "H as an interstitial at the interfaces of TiSi2 (C54), in which the other material or the faces that meet changes"], "method": "Plane-wave PAW r²SCAN, at a cutoff of 510 eV, with no spin–orbit coupling, zero-point energy or entropy. The periodic cell has 259 sites and one guest for every 1.38 nm² of the interface, 12.6 Å from its images. Its size is fixed, and its second interface, whose atoms are held, is 13.0 Å away across the TiSi2. The learned potential PET-MAD proposed forms at the interface from 66 starts. r²SCAN relaxed 9 of those forms, mostly the likeliest to be lowest. The perfect crystal, in a cell of 96 sites, was searched likewise. Throughout, the perfect crystal included, the guest is an added atom. It may prefer another sort of site, which isn't compared here. A guest beside a vacancy wasn't tried, and a large one may lie lower there. Nor was it tried on the sites of the TiN or inside that, where it may lie lower. Relaxations ran to 0.015 eV/Å, looser than the program's default, on 4 k-points with a Gaussian smearing of 0.25 eV. Each energy is a single point on 19 k-points, at a smearing of 0.15 eV, with a search for lower electronic states, extrapolated to no smearing. In those the program solves a few k-points and interpolates to the rest, which isn't its default, and the search's trials take a coarser mesh. The other cells' meshes are about as dense. The other methods are such single points on r²SCAN's lowest structures, scaled to their own volume of TiSi2: PBEsol (480 eV, lengths × 0.996) and RPBE (480 eV, lengths × 1.0114). Neighbours are an element's atoms up to 1.25 times as far as its nearest. A segregation energy is a form's energy less that of the guest's lowest form in the perfect crystal, so a negative one means that the interface binds it. Whether the guest would dissolve or precipitate isn't tested.", "known_errors": "In our tests on 6 cases at interfaces, twice the area moved the lowest segregation energy by 0.04 eV on average (8% of the mean size, and at most 0.11 eV), and the change in the work of separation by 0.07 eV on average (8% of the mean size, and at most 0.18 eV). Harder searches on other potentials found a form over 0.05 eV lower, in the bulk or at the interface, in none of 20 random cases, and on the faces in 4 of 20. None of those tests had a compound wire or SiO2. An added guest in a conducting compound has many forms. ", "lab_check": "Too few measurements could be compared to pass or fail our segregation energies at interfaces. Against the only one, a loosely measured enthalpy at Al's interface with Al₂O₃, r²SCAN bound the guest too weakly, by 57% of the measured size.", "clean_interface": {"method": "r²SCAN", "surface_cells_of_wire_and_partner": [7, 19], "angle_between_their_shortest_lattice_vectors_deg": 4.2, "wire_strain_percent": 0, "partner_principal_strains_percent": [-3.1, -3.6], "wire_thickness_A": 13.0, "partner_thickness_A": 9.7, "wire_atoms_in_a_full_layer": 21, "wire_atoms_added_at_the_interface": 0, "wires_outer_layers": [{"atoms": 21, "spacing_from_the_partners_first_layer_A": 2.31}], "pairs_across_the_interface": {"Si-N": {"shortest_A": 3.43}, "Si-Ti": {"shortest_A": 2.47, "within_3.25_A": {"pairs_per_nm2": 26.2, "mean_A": 2.76}}, "Ti-N": {"shortest_A": 3.65}, "Ti-Ti": {"shortest_A": 2.58, "within_3.84_A": {"pairs_per_nm2": 21.8, "mean_A": 3.21}}}, "work_of_separation_J_m2": 3.96, "work_of_parting_one_layer_within_the_wire_J_m2": 2.94, "doubts": ["Some of these results are doubtful; see the notes after them."], "found_by": "learned potentials' searches over translations and the number of the wire's formula units, with the lowest forms relaxed in r²SCAN. The orientation and termination were chosen, and the interface was kept sharp.", "notes_on_the_results": {"doubts": ["It has an electronic state 0.27 eV a cell below the one in which it was relaxed."]}}, "doubts": ["Some of these results are doubtful; see the notes after them."], "in_the_perfect_crystal": [{"form": "interstitial", "r²SCAN": {"nearest_site_of_the_clean_cell_A": 1.62, "guest_to_neighbours_A": {"Si": [1.79, 1.82], "Ti": [1.82, 1.85]}, "guest_Voronoi_volume_A3": 8.0, "largest_move_of_the_host_A": 0.18, "guest_Bader_charge_e": -0.68}}], "at_the_interface": [{"form": "interstitial, 0.3 Å from the plane, towards the TiN", "such_places_per_nm2": 0.73, "r²SCAN": {"nearest_site_of_the_clean_cell_A": 1.86, "guest_to_neighbours_A": {"Ti": [1.87, 1.87, 1.89, 1.98], "Si": [2.45, 2.83, 2.87], "N": [2.58, 2.65, 2.67]}, "guest_Voronoi_volume_A3": 9.1, "largest_move_of_the_host_A": 0.15, "guest_Bader_charge_e": -0.7, "segregation_energy_eV": -1.1}}, {"form": "interstitial, 0.4 Å from the plane, towards the TiN", "such_places_per_nm2": 0.73, "r²SCAN": {"nearest_site_of_the_clean_cell_A": 1.77, "guest_to_neighbours_A": {"Ti": [1.81, 1.84, 1.85, 1.9]}, "guest_Voronoi_volume_A3": 8.9, "largest_move_of_the_host_A": 0.1, "guest_Bader_charge_e": -0.74, "segregation_energy_eV": -1.09}}, {"form": "interstitial, 0.4 Å from the plane, towards the TiN", "such_places_per_nm2": 0.73, "r²SCAN": {"nearest_site_of_the_clean_cell_A": 1.77, "guest_to_neighbours_A": {"Ti": [1.82, 1.84, 1.86, 1.91]}, "guest_Voronoi_volume_A3": 8.9, "largest_move_of_the_host_A": 0.1, "guest_Bader_charge_e": -0.74, "segregation_energy_eV": -1.08}}, {"form": "interstitial, 0.3 Å from the plane, towards the TiN", "such_places_per_nm2": 0.73, "r²SCAN": {"nearest_site_of_the_clean_cell_A": 1.82, "guest_to_neighbours_A": {"Ti": [1.83, 1.85, 1.89, 1.93]}, "guest_Voronoi_volume_A3": 8.8, "largest_move_of_the_host_A": 0.12, "guest_Bader_charge_e": -0.71, "segregation_energy_eV": -1.04}}, {"form": "interstitial, 0.4 Å from the plane, towards the TiN", "such_places_per_nm2": 0.73, "r²SCAN": {"nearest_site_of_the_clean_cell_A": 1.8, "guest_to_neighbours_A": {"Ti": [1.83, 1.83, 1.88, 1.9], "Si": [2.46, 2.9, 2.96]}, "guest_Voronoi_volume_A3": 8.9, "largest_move_of_the_host_A": 0.13, "guest_Bader_charge_e": -0.73, "segregation_energy_eV": -0.93}}, {"form": "interstitial, 0.3 Å from the plane, towards the TiN", "such_places_per_nm2": 0.73, "r²SCAN": {"nearest_site_of_the_clean_cell_A": 1.84, "guest_to_neighbours_A": {"Ti": [1.86, 1.9, 1.94, 2.02], "Si": [2.46, 2.59]}, "guest_Voronoi_volume_A3": 9.4, "largest_move_of_the_host_A": 0.38, "guest_Bader_charge_e": -0.7, "segregation_energy_eV": -0.89}}], "lowest_form": {"segregation_energy_eV": {"r²SCAN": -1.1, "PBEsol": -0.97, "RPBE": -0.99}, "agreement": "The methods agree on the sign. In r²SCAN, PBEsol and RPBE the interface binds the guest. They span 0.13 eV, or 12% of the largest."}, "cohesion": {"method": "The cell is parted between its two materials by 13 Å of vacuum, with a dipole correction, and relaxed. The change in the work of separation is the guest's energy on the faces less that in its lowest form at the interface (Rice and Wang's measure), so a positive one strengthens it and a negative one embrittles it. This is ideal brittle parting, with no plasticity, and it matters only as far as the guest gathers there. r²SCAN relaxed 5 of the potential's forms on the faces. The two materials stay joined at the cell's second interface.", "lab_check": "This sort missed its lab check, of the sign of a guest's effect on adhesion. With the guest in the lowest form that counted on either face, r²SCAN (in some cases r²SCAN+rVV10) had the right sign in 12 of 13 cases where it lowers a measured adhesion, and in 6 of 11 where it raises one (3 of 11 before we found values on oxides' faces unsound, and stopped counting them). With the guest kept on the wire's face those were 9 of 13 and 9 of 11. Most of the measurements are loose, and a bare face can be far more reactive than a real one.", "doubts": ["Some of these results are doubtful; see the notes after them."], "with_the_guest_on_the_face_of_the_wire": {"form": "added, 1.2 Å beyond the outermost plane of the face of TiSi2", "r²SCAN": {"guest_to_neighbours_A": {"Si": [1.65], "Ti": [1.99]}, "largest_move_of_the_host_A": 0.32, "guest_Bader_charge_e": -0.7, "change_in_work_function_eV": 0.04, "segregation_energy_eV": -0.78}, "change_in_work_of_separation_eV_per_guest": {"r²SCAN": 0.31, "PBEsol": 0.31, "RPBE": 0.21}, "at_this_coverage": {"r²SCAN": {"J_m2": 0.04, "percent_of_the_clean_work": 0.9}}, "agreement": "The methods agree on the sign. In r²SCAN, PBEsol and RPBE it raises the work of this parting, which isn't the easiest. They span 0.10 eV, or 32% of the largest."}, "with_the_guest_on_the_face_of_the_other_material": {"form": "added, 1.0 Å beyond the outermost plane of the face of TiN", "r²SCAN": {"guest_to_neighbours_A": {"Ti": [1.96, 1.96, 1.96]}, "largest_move_of_the_host_A": 0.02, "guest_Bader_charge_e": -0.72, "change_in_work_function_eV": -0.01, "segregation_energy_eV": -1.85}, "change_in_work_of_separation_eV_per_guest": {"r²SCAN": -0.76, "PBEsol": -0.76, "RPBE": -0.8}, "at_this_coverage": {"r²SCAN": {"J_m2": -0.09, "percent_of_the_clean_work": -2.2}}, "agreement": "The methods agree on the sign. In r²SCAN, PBEsol and RPBE it lowers the work of separation of the interface. They span 0.04 eV, or 5% of the largest."}, "notes_on_the_results": {"doubts": ["In r²SCAN, PBEsol and RPBE, on the faces, the cell without the guest is magnetic, and the guest can change its moments.", "The clean TiSi2 parts more easily within itself, so this isn't where the joint would break, and its own atoms may also gain by staying on the other face."]}}, "structure": {"about": "The lowest form at the interface, relaxed in r²SCAN, in Å, from the guest outwards. The interface is normal to z.", "cell": [[11.873, 4.132, 0.0], [2.315, 12.397, 0.0], [-0.488, -0.307, 22.745]], "atoms": "H 0.00 0.00 0.00; Ti 0.87 0.53 -1.57; Ti 1.34 -0.98 0.88; Ti 0.02 1.68 0.88; Ti -1.66 -0.77 0.76; Si -1.48 -0.88 -1.74; N 1.38 0.69 2.07; N -0.24 -1.69 2.02; N -1.49 0.89 2.04; Si 0.99 -2.29 -1.32; Si -1.38 2.16 -1.29; Ti -0.13 -0.06 3.27; Ti 2.89 1.33 0.84; Si 3.14 -0.59 -1.28; Ti -0.32 -3.37 0.93; Ti -2.89 1.85 0.91; Si 1.06 3.17 -1.42; N 2.67 -1.94 2.06; Si -0.19 1.31 -3.67; N 0.14 3.31 2.08; Ti -0.09 -1.46 -3.65; N -3.11 -1.51 2.06; Ti -3.68 0.61 -1.54; Ti -1.40 -3.50 -1.51; Si 2.27 -0.03 -3.60; Ti 2.77 -0.27 3.29; Ti 1.49 2.35 3.30; Si 3.50 2.16 -1.45; Ti 1.14 -2.66 3.30; Ti -1.38 2.56 3.31; Ti -2.99 0.17 3.27; Ti -1.74 -2.43 3.29; Ti 2.48 -3.60 0.88; Si -2.52 -0.02 -3.69; Ti 1.60 4.10 0.84; Si -3.78 -2.04 -1.31; Ti 4.23 -1.24 0.89; Ti -1.28 4.20 1.03; Ti -4.50 -0.58 0.92; Ti -3.25 -3.21 0.86; N 2.97 3.05 2.04; N 4.26 0.45 2.08; N 1.25 -0.99 4.56; N -0.01 1.62 4.57; N -1.62 -0.77 4.57; N 1.02 -4.34 2.08; N -2.80 3.51 2.10; N -1.85 -4.09 2.09; N -4.40 1.11 2.05; Ti 2.25 2.69 -3.63; Si 2.24 -2.82 -3.58; Si -3.73 3.24 -1.30; Ti -2.51 2.70 -3.58; Si 1.30 -4.85 -1.35; Si -2.55 -2.79 -3.61; Ti 3.59 -3.50 -1.55; Ti -1.26 4.89 -1.46; Si -0.06 4.08 -3.55; Si -0.04 -4.19 -3.55; N 2.86 1.40 4.58; N -0.36 -3.37 4.58; N -2.90 1.83 4.56; Si -0.09 -0.05 -5.76; Ti 4.36 2.13 3.32; Ti 4.46 3.75 0.87; Ti 4.02 -2.88 3.27; Si 4.56 1.29 -3.56; Ti 4.62 -1.44 -3.49; Ti 0.23 4.95 3.32; Ti -0.47 -5.05 3.31; Ti 1.37 0.67 5.86; Ti -4.28 2.78 3.27; Ti -1.50 0.89 5.83; Ti -4.61 -2.21 3.33; Ti -0.24 -1.71 5.87; Ti 3.52 4.80 -1.53; Ti -2.06 -5.73 0.91; Si -3.68 -4.83 -1.28; Ti -4.89 -1.44 -3.56; Si -4.88 1.30 -3.68; N 4.13 -1.21 4.56; Si 2.22 1.30 -5.75; N 1.61 4.01 4.59; N 1.69 5.71 2.09; N 2.52 -3.61 4.55; Ti 2.27 -1.44 -5.74; Si 1.33 6.07 -1.30; Ti -0.13 2.72 -5.75; N -1.27 4.23 4.58; Si -0.14 -2.86 -5.75; Ti -2.50 -1.45 -5.75; N -3.23 -3.16 4.59; N -4.51 -0.56 4.57; Si -2.53 1.34 -5.78; N -4.73 -3.89 2.11; Ti 3.10 4.73 3.28; Ti 2.62 -1.93 5.82; Ti 0.09 3.29 5.86; Ti -3.36 -4.83 3.32; Ti -3.11 -1.50 5.86; Ti -6.10 -2.92 1.02; Si 2.22 5.41 -3.58; N 5.86 2.87 2.12; Si 5.85 3.35 -1.30; Ti -2.44 -5.57 -3.48; N -0.11 -0.03 7.11; Ti 3.17 6.38 0.88; Si 4.67 4.09 -3.64; Ti 4.24 0.47 5.84; Ti -6.12 -3.64 -1.47; Ti 2.99 3.07 5.89; Si -4.82 -4.18 -3.53; Ti 1.02 -4.33 5.84; Ti -2.78 3.50 5.83; Ti -4.40 1.10 5.82; Si 4.69 -0.07 -5.70; Ti -1.85 -4.09 5.88; Si 2.28 4.09 -5.74; N 4.60 5.45 2.02; Ti -4.85 -5.56 0.88; N 4.48 3.79 4.59; Si -2.42 -4.20 -5.68; Si -2.46 4.11 -5.74; Si 2.34 -4.15 -5.78; Si -4.85 -0.07 -5.74; N 2.72 -0.28 7.07; N 1.48 2.33 7.08; N -1.97 -5.77 4.60; N 1.17 -2.68 7.06; N -1.40 2.57 7.06; N -3.01 0.15 7.03; N -3.48 -6.50 2.12; N -1.74 -2.43 7.12; Ti 4.63 2.67 -5.72; Si -0.18 5.45 -5.69; Si 4.62 -2.82 -5.73; Si 1.05 -0.77 -7.86; Ti -0.07 -5.57 -5.71; Ti -1.30 0.65 -7.88; Ti -4.88 2.70 -5.79; Si -4.91 -2.86 -5.69; Ti 5.97 4.52 3.29; Si 1.10 2.02 -7.85; N -6.12 -2.94 4.59; Si -1.26 -2.11 -7.85; Ti 1.72 5.68 5.85; Ti -6.24 -4.62 3.32; Ti -1.61 -0.72 8.28; Ti 1.26 -1.08 8.31; Ti -0.03 1.69 8.31; Ti -4.73 -3.89 5.88; N 3.22 6.40 4.57; N 4.03 -2.87 7.02; Ti 3.46 0.60 -7.85; N 4.35 2.13 7.12; N 0.20 4.95 7.09; Si 5.85 6.17 -1.70; N -4.85 -5.55 4.59; N -0.48 -5.03 7.07; N -4.29 2.77 7.03; Ti 1.08 -3.50 -7.89; Si -1.37 3.39 -7.91; Si -3.70 -0.74 -7.86; Ti 6.13 6.19 0.77; N -4.62 -2.22 7.09; Ti 5.85 2.85 5.88; Si -5.99 -6.32 -1.32; Ti -2.91 1.81 8.13; Ti 2.84 1.35 8.28; Si 3.51 -2.13 -7.91; Ti -0.31 -3.36 8.27; Si -3.64 2.04 -7.91; Ti 4.60 6.85 -3.67; N 3.09 4.71 7.13; Ti 4.71 7.11 3.27; Si 4.59 5.43 -5.75; N -6.33 -6.29 2.11; Ti 4.14 -1.19 8.12; Si 3.42 3.36 -7.84; Si -4.88 -6.97 -3.55; N -3.35 -4.83 7.11; Ti 4.59 5.45 5.87; Ti 1.05 4.76 -7.86; Ti 1.53 3.99 8.28; Ti -3.66 -3.52 -7.81; Ti -4.84 -5.58 -5.70; Si -1.33 -4.93 -7.82; Ti 2.60 -3.65 8.24; Ti -4.98 -7.23 3.32; Ti -1.37 4.26 8.25; Ti -4.52 -0.53 8.22; Ti -3.47 -6.49 5.88; Ti -3.27 -3.17 8.38; N 6.09 6.18 4.56; Si 5.86 1.99 -7.84; Ti 1.08 0.63 -9.96; Si -1.35 -0.77 -9.97; N 6.21 7.85 2.03; Ti -6.46 -7.91 0.85; Ti 4.53 3.80 8.38; Ti -1.94 -5.77 8.27; Si 1.11 -2.09 -10.02; N 5.97 4.54 7.08; Si -1.24 2.02 -10.05; N -6.22 -4.62 7.05; Si 3.46 6.18 -7.85; Si 1.06 3.35 -10.01; Ti -1.26 -3.53 -9.93; Si 3.39 -0.76 -10.04; Si -0.65 0.85 10.59; Ti -6.35 -6.28 5.82; Si -3.61 -6.26 -7.87; Ti -6.12 -2.97 8.24; Ti -3.66 0.63 -10.05; Si 3.51 2.01 -9.94; Si 1.80 -0.18 10.58; Si -3.67 -2.12 -9.92; Ti -0.69 -1.79 10.67; Ti 5.82 4.77 -7.85; Si -3.01 -0.33 10.44; Ti 3.17 6.39 8.23; Si 1.52 -3.05 10.45; Si -0.31 3.62 10.43; N 4.70 7.11 7.06; Si -6.08 -4.92 -7.86; Ti -4.87 -5.60 8.30; Ti 1.93 2.46 10.70; Si 1.06 -4.89 -10.05; N -6.48 -7.96 4.56; N -5.00 -7.22 7.03; Ti -1.29 4.76 -10.11; Ti 3.45 -3.50 -10.12; Si -3.73 3.37 -10.07; Ti -2.92 2.51 10.61; Si 4.22 0.90 10.44; Si 7.05 8.19 -3.65; Si -0.76 -4.55 10.49; Ti 4.10 -1.86 10.61; Ti 3.42 4.78 -9.94; Ti 6.22 7.85 5.83; Ti 5.83 0.62 -10.03; Si -3.72 -4.86 -9.96; Si -3.01 -3.17 10.85; Si -5.30 0.90 10.46; Si 1.09 6.14 -10.02; Si 1.89 5.26 10.47; Si 5.83 3.36 -9.93; Ti 6.11 6.24 8.29; Ti -5.35 -1.74 10.68; Si 4.22 3.84 10.84; Si 5.75 7.52 -7.92; Si -5.32 -4.37 10.46; Ti -6.02 -7.63 -7.90; Ti -3.06 -5.90 10.69; Si 5.87 6.11 -10.00; Ti -6.48 -7.95 8.26; Ti 4.25 6.51 10.66; Si -5.99 -6.23 -10.05; Si -5.36 -7.19 10.46; Si 6.52 7.85 10.43"}, "notes_on_the_results": {"doubts": ["In r²SCAN, at the interface, the final single point has forces of up to 0.46 eV/Å, so the form may lie somewhat lower.", "In r²SCAN, PBEsol and RPBE, at the interface, the cell without the guest is magnetic, which may be an artefact."]}, "run_times": ["relaxations with the learned potential PET-MAD, which propose the guest's sites, 3 runs (96 to 259 atoms): 225 to 908 s each on 16 vCPUs (AMD EPYC).", "r²SCAN relaxation, 5 runs (96 to 97 atoms): 71 to 278 s each on 8 vCPUs (AMD EPYC).", "r²SCAN single point, with a search for lower electronic states, in the DFT code, 2 runs (96 to 97 atoms): 318 to 368 s each on 8 vCPUs (AMD EPYC).", "PBEsol stresses of the perfect crystal, for its lattice, in the DFT code (6 atoms): 76 s on 16 vCPUs (AMD EPYC).", "PBEsol single point, with a search for lower electronic states, in the DFT code, 2 runs (96 to 97 atoms): 182 to 226 s each on 8 vCPUs (AMD EPYC).", "RPBE stresses of the perfect crystal, for its lattice, in the DFT code (6 atoms): 59 s on 16 vCPUs (AMD EPYC).", "RPBE single point, with a search for lower electronic states, in the DFT code, 2 runs (96 to 97 atoms): 148 to 230 s each on 8 vCPUs (AMD EPYC).", "r²SCAN relaxation, 15 runs (259 to 260 atoms): 13 to 146 s each on one H200.", "r²SCAN relaxation, 4 runs (260 atoms): 289 to 493 s each on 16 vCPUs (AMD EPYC, Intel Xeon).", "r²SCAN single point, with a search for lower electronic states, in the DFT code, 10 runs (259 to 260 atoms): 98 to 141 s each on one H200.", "PBEsol single point, with a search for lower electronic states, in the DFT code, 5 runs (259 to 260 atoms): 117 to 216 s each on one H200.", "RPBE single point, with a search for lower electronic states, in the DFT code, 5 runs (259 to 260 atoms): 72 to 196 s each on one H200."]}